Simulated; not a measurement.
{"material": "amorphous In₅₈Sn₃₃Ga₉ oxide", "family": "amorphous oxide semiconductors", "design": {"base": "In", "second": "Ga", "second_percent": 9, "third": "Sn", "third_percent": 33, "fourth": null, "fourth_percent": 0}, "nominal_atomic_percent": {"Ga": 3.38, "In": 21.76, "O": 62.48, "Sn": 12.38}, "method": "The learned potential PET-MAD-S 1.6 cooled 6 melts of about 100 atoms (starting temperature 3600 to 4300 K) at 79 to 94 K/ps, with its pressure corrected to DFT's, to 45% of their starting temperature, and then to 300 K in a few ps. r²SCAN+rVV10 then relaxed each glass's atoms and volume at 0 K. Springs kept the hot anions from pairing. So fast a quench leaves more disorder than a real glass has, and the composition may really crystallise or unmix. VASP then calculated the cells in r²SCAN+rVV10 at one k-point, without spin. A cell counts as relaxed if no force is over 0.15 eV/Å. A learned potential proposes how the ions follow a strain or a field, and directions in which it slides are pinned. That can leave one cell's modulus a fifth too high. The moduli are Voigt's averages, an upper bound. Neighbours are counted within 1.32 times the cation's usual distance to its three nearest anions, and their means are over the cations. The mean bond length averages each kind of bond's median. The formation energy is from the elements' crystals and molecules, whose runs had their own cutoff and k-meshes, with no correction. The electrons' responses are plain r²SCAN's. ε∞ is from our DFT code, by perturbation theory on a 3×3×3 mesh, with the cells as VASP had relaxed them. The ions' part of κ is VASP's, with Born charges from a finite field at one k-point. The spectrum is VASP's, of independent electrons on a 3×3×3 mesh, with the empty bands raised by HSE06's shift. Tauc's line is fitted where α is 30,000 to 200,000 per cm, and no gap is given where it ends well below the cells' lowest transitions. The index is at 633 nm, from our DFT code's ε∞, with that spectrum's dispersion.", "check_against_measurements": {"summary": "Against measurements on dense films and bulk glasses of oxides and oxynitrides, this method's mean error, and its root-mean-square error in a change, were: density 1% low and 5% (45 cases); Young's modulus 18% low and 21% (29 cases); index 1% high and 3% (34 cases); dielectric constant κ 3% low and 37% (76 cases); Tauc gap 13% low and 23% (31 cases, and 1 with no value). Over amorphous materials of all sorts, they were 1% high and 2% for 50 bond lengths, and 1% high and 13% for 53 coordination numbers. No formation energy or thermal conductivity was compared. Those cases had ε∞ from VASP's finite field at one k-point, so the index and κ with our DFT code's ε∞ haven't been compared with measurements.", "properties": {"density": {"bar": "met", "least_change_taken_as_resolved": "12%"}, "Young's modulus": {"bar": "missed, with an error in a change of 21% (23% among films), against a bar of 11% and 64% for predicting no change", "least_change_taken_as_resolved": "26%"}, "refractive index": {"bar": "missed, with an error in a change of 4.1% among films, against a bar of 3.5% and 19% for predicting no change", "least_change_taken_as_resolved": "7%"}, "dielectric constant κ": {"bar": "missed, with an error in a change of 37% (45% among films), against a bar of 15% and 90% for predicting no change", "least_change_taken_as_resolved": "57%"}, "mean bond length": {"bar": "missed, with an error in a change of 2.7% among films, against a bar of 2% and 22% for predicting no change", "least_change_taken_as_resolved": "4%"}, "mean coordination number": {"bar": "missed, with an error in a change of 13% (15% among films), against a bar of 10% and 69% for predicting no change", "least_change_taken_as_resolved": "17%"}}}, "density_g_per_cm3": {"mean": 6.665, "standard_error": 0.02, "cells": 6}, "youngs_modulus_gpa": {"mean": 117.136, "standard_error": 3.902, "cells": 6}, "refractive_index": {"mean": 2.153, "standard_error": 0.01, "cells": 4}, "static_dielectric_constant": {"mean": 16.514, "standard_error": 0.812, "cells": 4}, "mean_coordination": {"mean": 5.625, "standard_error": 0.03, "cells": 6}, "mean_bond_length_angstrom": {"mean": 2.111, "standard_error": 0.003, "cells": 6}, "formation_energy_ev_per_atom": {"mean": -1.796, "standard_error": 0.006, "cells": 6}, "reuss_lower_bound_on_youngs_modulus_gpa": 103.769, "neighbours": {"Ga": {"O": {"number": 4.7, "median_distance_angstrom": 1.912}}, "In": {"O": {"number": 5.692, "median_distance_angstrom": 2.166}}, "O": {"Ga": {"number": 0.252, "median_distance_angstrom": 1.912}, "In": {"number": 1.984, "median_distance_angstrom": 2.166}, "Sn": {"number": 1.142, "median_distance_angstrom": 2.06}}, "Sn": {"O": {"number": 5.757, "median_distance_angstrom": 2.06}}}, "notes_on_the_results": {"remarks": ["HSE06's highest filled and lowest empty levels at Γ, which may be a defect's, lie 2.23, 2.42, 2.26, 1.95 eV apart in the cells. It puts the six levels on each side of the gap 1.10 eV further apart, on average, than r²SCAN does.", "No Tauc gap is given, since the fitted line ends below the cells' lowest transitions.", "The cells' own indices are 2.138, 2.139, 2.151, 2.182, and those cells' mean density is 6.683 g/cm³."]}, "run_times": ["r²SCAN response to a field in our DFT code, 4 runs (96 to 101 atoms): 27 to 31 s each on one H100."]}